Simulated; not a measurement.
{"formula": "MgGeN2", "space_group": "I-42d", "property": "relaxed structure and formation energy", "method": {"name": "r²SCAN", "program": "dft", "known_error": "On compounds other than oxides and halides in our tests, it missed measured formation enthalpies by 0.06 eV per atom and volumes by 1.6% on average. Its competing phases and elements may have used any of our builds. Put on one zero, their energies agreed within 0.13 meV per atom in nine of ten, but about one magnetic run in fifty ended in another state."}, "notes": ["A learned potential took the relaxation's first steps, and DFT finished it. No distortion of lower symmetry was looked for, except any that an order of spins or orbitals brings, so the crystal may be unstable against one.", "The hull is built from a list of measured and predicted phases of these elements, in the same method. Most of those were relaxed by a learned potential and then loosely by DFT, which in a few left the potential's cell as it was.", "The formation energy is relative to hcp Mg, diamond Ge and N₂ molecules.", "The gap in r²SCAN is typically 20 to 30% too narrow, by our tests."], "structure": {"cell": {"a": 4.681, "c": 8.559}, "sites": [["Mg", "4a", 0, 0, 0], ["Ge", "4b", 0, 0, 0.5], ["N", "8d", 0.2889, 0.25, 0.125]], "relaxed_in": "r²SCAN", "before_relaxation": {"source": "a calculated one from the Alexandria database", "space_group": "I-42d", "cell": {"a": 4.731, "c": 8.622}, "sites": [["Mg", "4a", 0, 0, 0], ["Ge", "4b", 0, 0, 0.5], ["N", "8d", 0.2883, 0.25, 0.125]]}}, "values": {"formation_energy_eV_per_atom": -0.708, "energy_above_hull_meV_per_atom": 27, "cohesive_energy_eV_per_atom": 4.5, "band_gap_eV": 3.19, "gap_is_direct": true, "least_direct_gap_eV": 3.19, "density_g_per_cm3": 4.43, "volume_Å3_per_atom": 11.72, "magnetic_order": "none", "dimensions_of_bonding": 3, "is_polar": false, "nearest_neighbours_Å": {"Ge–N": 1.87, "Mg–N": 2.08}, "neighbours": {"Mg": "4 N at 2.08 Å [MgN₄ tetrahedron, angles 105 to 118°]", "Ge": "4 N at 1.87 Å [GeN₄ tetrahedron]", "N": "2 Ge at 1.87 Å (116° apart) and 2 Mg at 2.08 Å"}, "shortest_distances_of_other_pairs_Å": {"Mg–Mg": 3.17, "Mg–Ge": 3.17, "Ge–Ge": 3.17}, "lowest_mixture_of_other_formulas": [{"formula": "Ge3N4", "space_group": "P6_3/m", "share_of_atoms": 0.583, "formation_energy_eV_per_atom": -0.164, "structure_is_from": "the Materials Project"}, {"formula": "Mg3N2", "space_group": "Ia-3", "share_of_atoms": 0.417, "formation_energy_eV_per_atom": -0.922, "structure_is_from": "the Materials Project"}], "energy_above_that_mixture_meV_per_atom": -228}, "measured": ["Measured on MgGeN2 (Pna21): band gap 4.28 eV (film, optical transmittance).", "Measured on MgGeN2 (Pna21): density 4.41 g/cm³ (X-ray density, X-ray powder diffraction)."], "notes_on_the_results": {"notes": ["Through its 4 N, Mg shares corners with 4 Mg (Mg–N–Mg 99°) and 8 Ge. Through its 4 N, Ge shares corners with 8 Mg and 4 Ge (Ge–N–Ge 116°).", "The crystal lies 27 meV per atom above another structure of this formula, one from the Materials Project in space group Pna2_1. That structure has a formation energy of −0.734 eV per atom and 11.7 Å³ per atom, and is listed with 16 atoms in its primitive cell. On its own mesh of k-points, that structure's gap is 3.4 eV in r²SCAN. The Materials Project or the COD lists a sample in that space group.", "The relaxed crystal is itself among the listed phases, one built by analogy with a form of CaGeN₂.", "No moments survive from a start with parallel spins.", "The band gap is direct, at Γ."]}, "run_times": {"relaxation_and_ground_state": ["The learned potential PET-MAD, first guess at the structure, which DFT may not use (8 atoms): 14 s on 4 vCPUs (AMD EPYC).", "r²SCAN single point, 2 runs (8 atoms): 8 s (5×5×5 k-mesh, spin-polarised) and 9 s (432 k-points) on 4 vCPUs (AMD EPYC).", "r²SCAN relaxation (8 atoms, 5×5×5 k-mesh, 7 steps): 9 s on 4 vCPUs (AMD EPYC).", "r²SCAN single point with band energies, 2 runs (8 atoms, 5×5×5 k-mesh): 5 s (bands at 3 k-points) and 8 s (bands at 70 k-points) on 4 vCPUs (AMD EPYC).", "Together these used 3.5 vCPU-minutes."]}}